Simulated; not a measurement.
{"formula": "Sc4Cu3Au", "space_group": "Pmmm", "property": "Mössbauer parameters", "of": {"nucleus": "197Au"}, "method": {"name": "r²SCAN", "program": "dft", "known_error": "Those of linear gold(I) were 11 to 38% too small, and those of square-planar gold(III) up to 1.9 mm/s off, most of all where the measured one is near zero."}, "notes": ["Spin–orbit coupling is left out, which can move the gradients at and beside Au. In our tests it moved some heavy elements' by next to nothing, and Bi's in Bi₂Se₃ by over half.", "The line was fitted to shifts from −1.47 to +2.45 mm/s, so one outside that range may be further off."], "values": {"sites": {"Au": {"isomer_shift_mm_per_s": null, "quadrupole_splitting_mm_per_s": 0.96, "Vzz_1e21_V_per_m2": 9.0, "asymmetry": 0.17, "Vzz_axis": "along a"}}}, "structure": {"cell": {"a": 3.301, "b": 4.628, "c": 9.224}, "sites": [["Sc", "1a", 0, 0, 0], ["Sc", "1c", 0, 0, 0.5], ["Sc", "2r", 0, 0.5, 0.2417], ["Cu", "1f", 0.5, 0.5, 0], ["Cu", "2s", 0.5, 0, 0.2463], ["Au", "1h", 0.5, 0.5, 0.5]], "relaxed_in": "r²SCAN", "starting_structure": "a calculated one from the Alexandria database"}, "ground_state": {"method": "r²SCAN", "program": "dft", "energy_above_hull_meV_per_atom": 12, "magnetic_order": "none"}, "notes_on_the_results": {"notes": ["The parameters are for atoms at rest. Velocities are for the γ ray of 77.3 keV. The splitting has the sign of eQVzz, for the ground level's tabulated quadrupole moment Q of +547 mb (Stone, IAEA, INDC(NDS)-0833, 2021).", "At Au the isomer shift comes out as +6.38 mm/s.", "By Löwdin's projections in the DFT code, Au's d orbitals hold 9.57 electrons, and dxy + dx²−y² − (dxz + dyz)/2 − dz² is −0.01, with z along the axis of Vzz. These counts move charge from anions to cations, so they compare only between sites with like neighbours, and to about 0.03 electron. A positive imbalance makes Vzz more positive, but uneven p orbitals, which aren't counted, often outweigh it.", "The isomer shift is against a source in Pt, from the density at the nucleus by a straight line that is fitted to the measured shifts of 12 sites. It misses those by nearly a fifth of their range, so the shift isn't given as a value."]}, "run_times": {"this_property": ["r²SCAN single point with electric field gradients (8 atoms, 2,808 k-points): 3.3 min on 4 vCPUs (Intel Xeon).", "r²SCAN single point with electric field gradients on a coarser k-mesh as a check (8 atoms, 1,260 k-points): 1.8 min on 4 vCPUs (Intel Xeon).", "r²SCAN single point (8 atoms, 616 k-points): 29 s on 4 vCPUs (AMD EPYC).", "Together these used 22 vCPU-minutes."]}}